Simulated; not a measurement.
{"formula": "C24H26N4Ni2O16", "space_group": "P-1", "property": "magnetic ground state among collinear orders", "method": {"name": "r²SCAN+rVV10", "program": "dft", "known_error": "On insulators without a U in our tests, it told rightly whether a magnet has a net moment or is an antiferromagnet in 124 of 135, missed measured ordered moments by 0.4 μB on average, and gave an order to 9 of 22 that really have none. Its competing phases and elements may have used any of our builds. Put on one zero, their energies agreed within 0.13 meV per atom in nine of ten, but about one magnetic run in fifty ended in another state."}, "notes": ["The moments are spins alone, and a site's is that within a sphere whose radius is about 0.4 of its atom's shortest bond.", "A label such as N2 counts that element's sites, in the structure's order.", "Without a U, the gap in r²SCAN+rVV10 of a compound with moments on an open d shell can be several times too narrow."], "caution": "Some of these results are doubtful; see the notes after them.", "values": {"magnetic_order": "antiferromagnetic", "kind_of_order_is_decided_in_this_method": true, "net_moment_μB_per_formula_unit": 0.0, "site_moments_μB": {"N2": [0.04, -0.04], "Ni": [1.62, -1.62], "O2": [0.03, -0.03], "O3": [0.03, -0.03], "O6": [0.04, -0.04]}, "list_of_orders": [{"order": "the ground state's order (spins opposed in all of the Ni–Ni pairs at 5.69 Å, all at 6.34 Å, all at 6.72 Å and all at 7.18 Å)", "energy_meV_per_magnetic_atom": -0.9}, {"order": "spins opposed in all of the Ni–Ni pairs at 5.69 Å, all at 6.34 Å, all at 6.72 Å and none at 7.18 Å", "energy_meV_per_magnetic_atom": -0.9}, {"order": "spins opposed in all of the Ni–Ni pairs at 5.69 Å, none at 6.34 Å, none at 6.72 Å and all at 7.18 Å", "energy_meV_per_magnetic_atom": -0.8}, {"order": "spins opposed in all of the Ni–Ni pairs at 5.69 Å, none at 6.34 Å, none at 6.72 Å and none at 7.18 Å", "energy_meV_per_magnetic_atom": -0.8}, {"order": "parallel spins", "energy_meV_per_magnetic_atom": 0}]}, "structure": {"cell": {"a": 7.53, "b": 10.08, "c": 10.686, "alpha": 105.96, "beta": 105.54, "gamma": 109.29}, "sites": [["N", "2i", 0.0751, 0.2577, 0.2061], ["N", "2i", 0.3969, 0.9107, 0.6601], ["H", "2i", 0.0223, 0.3835, 0.7067], ["H", "2i", 0.0788, 0.049, 0.7445], ["H", "2i", 0.1362, 0.8937, 0.3447], ["H", "2i", 0.1904, 0.5857, 0.9557], ["H", "2i", 0.1985, 0.5725, 0.483], ["H", "2i", 0.1649, 0.2684, 0.9363], ["H", "2i", 0.3577, 0.9884, 0.8467], ["H", "2i", 0.3733, 0.3325, 0.9138], ["H", "2i", 0.4056, 0.8329, 0.4631], ["H", "2i", 0.4121, 0.5951, 0.7122], ["H", "2i", 0.4018, 0.5225, 0.1163], ["H", "2i", 0.4528, 0.3662, 0.7283], ["H", "2i", 0.4475, 0.3072, 0.1239], ["Ni", "2i", 0.3653, 0.127, 0.2469], ["C", "2i", -0.0045, 0.4847, 0.7317], ["C", "2i", 0.0546, 0.7247, 0.8974], ["C", "2i", 0.0815, 0.9806, 0.5335], ["C", "2i", 0.0885, 0.5956, 0.8692], ["C", "2i", 0.1269, 0.4914, 0.3737], ["C", "2i", 0.1475, 1.0047, 0.6767], ["C", "2i", 0.1581, 0.8575, 0.0395], ["C", "2i", 0.1641, 0.3624, 0.3435], ["C", "2i", 0.1768, 0.9168, 0.456], ["C", "2i", 0.2963, 0.338, 0.4605], ["C", "2i", 0.304, 0.9694, 0.7356], ["C", "2i", 0.3306, 0.8833, 0.5217], ["O", "2i", 0.0987, 0.8428, 0.1359], ["O", "2i", 0.1002, 0.1328, 0.1648], ["O", "2i", 0.302, 0.9753, 0.0534], ["O", "2i", 0.318, 0.4112, 0.5833], ["O", "2i", 0.3132, 0.3334, 0.9859], ["O", "2i", 0.3785, 0.2491, 0.433], ["O", "2i", 0.4781, 0.6316, 0.1789], ["O", "2i", 0.4698, 0.6965, 0.7888]], "relaxed_in": "r²SCAN+rVV10", "starting_structure": "a measured one from the Crystallography Open Database"}, "ground_state": {"method": "r²SCAN+rVV10", "program": "dft", "energy_above_hull_meV_per_atom": 219}, "notes_on_the_results": {"notes": ["By their coarse meshes of k-points, the list's energies can be several meV off.", "The lowest orders that were compared lie within 1 meV per magnetic atom of each other, so in this method the crystal would order only below about 10 K, if at all, unless other pairs of spins couple more strongly.", "Its volume ends 7% smaller than in the measured structure from which it began. The calculation leaves out thermal and zero-point expansion.", "Spins are opposed in all of the Ni–Ni pairs at 5.69 Å and in all at 6.34 Å. The spins form alternating (001) layers, 4.8 Å apart.", "This is the lowest state found from 22 collinear starts. The list's distances and energies, per Ni, are from rougher runs with fewer k-points, on the structure relaxed from parallel spins. With the full k-points, and relaxed only where that promised a gain, this state lies 0.9 meV per Ni below parallel spins. Relaxing this order promised next to no gain, so its structure is the one to which the parallel start relaxed. The list leaves out further states, from −0.8 up."]}}